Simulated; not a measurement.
{"formula": "BaAgBr3", "space_group": "C2/m", "property": "orbital make-up of the electronic states", "method": {"name": "r²SCAN+rVV10, with Löwdin's projections of the states", "program": "our DFT code", "known_error": "In our tests on 61 crystals, our DFT code and VASP agreed within 0.05 eV on a centre and 1 point on a share nine times in ten, but another choice of orbitals often changes a share by 10 to 60% of itself, and typically moves a centre by 0.1 eV, or by 0.3 for an early metal's d and 0.7 for a metal's p."}, "notes": ["Our DFT code projects the states on free atoms' orbitals, made orthogonal by Löwdin's method, and our own script averages over energy, so counts and shares are approximate.", "A shell's centre is the mean energy of the middle 80% of its filled states, over all its element's atoms, and its marks are the means around their 10% and 90% points. Its count includes its share of the bonds, so a formally empty shell has one too.", "Energies are from the valence-band top, and states are counted down to −12 eV, or −17 for Ba 5p and Br 4p. A shell may have gaps between its marks, so its centre is a mean and needn't be a level. Weight in a distant band can pull a mark far out, and the centre too.", "The shares of the highest filled and the lowest empty state are means over any states that are degenerate with them. Those within 0.3 eV can differ, since a flatter band nearby can outweigh that state.", "The empty d shell of Ba is projected on for the shares, and not for the counts.", "The d shell of Ba is wide enough to take in part of the neighbours' states, so its weight in the filled states can be too high.", "These states are calculated without spin–orbit coupling, which would split Ba 5p and Br 4p.", "The remaining notes are on the crystal's structure and ground state.", "r²SCAN+rVV10 puts Cu's and Ag's filled d levels too high, so such a compound's gap is typically 1 to 2 eV too narrow, and can close."], "caution": "Some of these results are doubtful; see the notes after them.", "structure": {"cell": {"a": 14.095, "b": 9.887, "c": 4.719, "beta": 88.83}, "sites": [["Ag", "4g", 0, 0.2018, 0], ["Ba", "4i", 0.2601, 0, 0.2315], ["Br", "4i", 0.1047, 0, 0.7381], ["Br", "8j", 0.1444, 0.3076, 0.2699]], "relaxed_in": "r²SCAN+rVV10", "starting_structure": "a calculated one from the Alexandria database"}, "values": {"filled_shells": {"Ag 4d": {"electrons_per_atom": 9.9, "centre_eV": -2.03, "lower_mark_eV": -3.3, "upper_mark_eV": -0.5}, "Ba 5p": {"electrons_per_atom": 6.0, "centre_eV": -11.94, "lower_mark_eV": -12.3, "upper_mark_eV": -11.8}, "Br 4p": {"electrons_per_atom": 5.7, "centre_eV": -2.03, "lower_mark_eV": -3.4, "upper_mark_eV": -0.5}}, "shares_within_0.3_eV_of_the_valence_band_top_percent": {"Br 4p": 63, "Ag 4d": 34, "Ba 5d": 1, "the rest": 2}, "shares_within_0.3_eV_of_the_conduction_band_bottom_percent": {"Br 4p": 8, "Ba 5d": 2, "Ag 4d": 1, "the rest": 89}, "shares_of_the_highest_filled_state_percent": {"Br 4p": 69, "Ag 4d": 30, "the rest": 1}, "shares_of_the_lowest_empty_state_percent": {"Br 4p": 5, "Ag 4d": 1, "Ba 5d": 1, "the rest": 94}}, "ground_state": {"method": "r²SCAN+rVV10", "program": "our DFT code", "energy_above_hull_meV_per_atom": 59, "magnetic_order": "none"}, "notes_on_the_results": {"notes": ["The highest energy at which Ba 5p holds most of the states is −11.74 eV, and the next band begins 7.90 eV above that.", "The rest of the states lies in shells that aren't named, such as most elements' outer s, or in no orbital, as between the atoms. At the conduction-band bottom it is so large that the named shells are a poor description. Most metals' empty p shells aren't projected on, so their neighbours' counts and shares take in part of that weight."]}, "run_times": {"this_property": ["Our DFT code, r²SCAN+rVV10 single point with density of states, 2 runs (10 atoms, 54 k-points, 588-point k-mesh for the density of states): 33 to 38 s each on 16 vCPUs (Intel Xeon).", "Of these, the runs added for the analysis of the shells (methods run: r²SCAN+rVV10) used 10 vCPU-minutes.", "Of these, the runs added for the analysis of the band edges (methods run: r²SCAN+rVV10) used 8.8 vCPU-minutes.", "A calculation may also rest on runs that weren't added for it."]}}